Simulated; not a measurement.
{"material": "amorphous SiO₂/largely crystalline HfO₂ with an oxide layer of 75% Lu and 25% Ca", "family": "dipole layers between amorphous silica and largely crystalline hafnia", "design": {"dopant": "Ca", "codopant": "Lu", "share": 75}, "added_cations_1e14_per_cm2": {"Ca": 1.81, "Lu": 5.44}, "method": "Learned potentials made this structure. NEP89 quenched the two films, and PET-MAD relaxed them, and then, with every mass set to 25 u, melted the middle of the stack at 5000 K, held it at 3200 K for 4.5 ps, cooled it to 1400 K in 9 ps and then to 100 K, and relaxed it. r²SCAN at 500 eV (PAW, Γ point, dipole correction) then relaxed it for up to 12 steps, towards 0.12 eV/Å. Atoms tagged 0 stayed where the potentials put them, and those tagged 2 moved as one body. The undoped stacks' and crystalline oxides' values were calculated beforehand in the DFT code, with the same PAW files. A threshold shift is the vacuum step of a blank, which is the same stack with a layer of HfO₂, less this stack's.", "check_against_measurements": "This method missed its check: for six elements, differences between mean shifts were 0.32 V off, where 0.25 was allowed and predicting no change gives 0.44. That supports a large change's direction, and not its size. The other quantities are unchecked. No measured shift was compared for Ca. No measured shift was compared for Lu.", "limits": "There is no silicon channel, gate metal or fixed charge, and the layer was put at the interface by hand. The potentials have no explicit long-range electrostatics. PET-MAD's energies favour large dipoles more than r²SCAN's do, so it probably exaggerates differences between layers. The slab's free faces can set its gap. The melt's height is fixed by an assumed volume for each oxide, which the added thickness mostly repeats.", "note": "This is one small glass. Its step scatters from glass to glass by 0.6 to 1.2 V, depending on the layer, so only the mean of many is a prediction. A state's shares are as the DFT code divides it among the atoms, and another division would give other shares.", "zero_of_the_shifts": "The blank only adds HfO₂ to HfO₂, which should shift nothing, yet its vacuum step lies 0.26 ± 0.05 V from that of the stack with no layer, for an unknown cause. So the zero of these shifts is unsure by about that much, and those from the blank were mostly more negative than the measured ones.", "threshold_shift_of_all_cells_V": {"mean": -0.442, "standard_error": 0.078, "cells": 128, "mean_from_the_stack_with_no_layer": -0.178}, "r2SCAN": {"vacuum_step_hafnia_less_silica_eV": -0.638, "slab_gap_eV": 4.425, "highest_filled_state_shares": {"O": 0.95, "Si": 0.0, "Hf": 0.05, "Lu": 0.0, "Ca": 0.0}, "lowest_empty_state_shares": {"O": 0.66, "Si": 0.12, "Hf": 0.08, "Lu": 0.09, "Ca": 0.04}, "threshold_shift_V": -0.98, "largest_force_left_eV_per_angstrom": 0.118, "dopants": {"Ca": {"effective_coordination_number": 4.51, "oxygen_bond_angstrom": 2.315, "share_of_its_oxygens_on_Si": 0.78, "share_of_its_oxygens_on_Hf": 0.33}, "Lu": {"effective_coordination_number": 5.33, "oxygen_bond_angstrom": 2.206, "share_of_its_oxygens_on_Si": 0.41, "share_of_its_oxygens_on_Hf": 0.59}}, "Si_O_Si_bridges": 40, "oxygens_on_one_Si": 15, "O_O_bonds": 0}, "structure_from_the_learned_potentials": {"cell_angstrom": [10.5, 10.5, 29.0], "elements": "O O O O Si O Si O O O O O Si O O Si Si Si O Si Si O O O Si O Si O O Si O O O Si O O O O O Si Si O O Si O O O O O Si Si O O O O O O Si Si O Si O O O Si Si O O Si O O Si O O Hf Hf O O O O O O O O O Hf Hf O Hf O Hf Hf Hf Hf O O Hf O Hf O O O O O O O O Hf Hf O Hf Hf Hf O O O Hf O O O O O O Hf O Hf O O O O O O Hf Hf O O O Hf O O O O Hf Hf O Lu Lu Lu Lu O O O O O Ca O O Lu O O O Ca Lu", "tags": "1011000011011110101110010000111011011111000100010111010000001110010100101121121211222112121112222122121112122222112222212112111112122121111222121111111111111111111", "positions_angstrom": [[4.354, 8.796, 9.414], [8.443, 6.073, 7.9], [2.701, 3.74, 12.668], [6.364, 7.99, 13.792], [9.724, 2.888, 8.382], [2.887, 0.908, 8.086], [4.263, 3.494, 7.054], [10.034, 6.24, 5.891], [0.965, 9.022, 10.112], [1.353, 8.676, 12.686], [4.219, 4.968, 6.387], [8.331, 6.233, 10.532], [3.492, 1.785, 9.331], [5.398, 6.442, 10.204], [9.387, 5.175, 12.701], [7.697, 0.242, 5.912], [2.086, 2.394, 12.051], [8.454, 5.959, 6.267], [4.954, 9.389, 11.863], [2.992, 5.861, 15.42], [6.589, 5.489, 10.724], [3.634, 6.554, 8.249], [2.22, 6.694, 6.085], [9.87, 0.287, 11.804], [1.938, 1.7, 7.0], [7.77, 4.581, 5.677], [6.352, 8.117, 6.171], [4.83, 7.526, 6.027], [7.184, 4.465, 9.554], [5.152, 9.877, 10.313], [8.371, 2.329, 12.363], [3.028, 2.708, 6.298], [8.917, 8.821, 9.089], [8.62, 5.217, 9.213], [8.655, 2.882, 7.194], [9.385, 2.052, 9.783], [6.489, 5.001, 12.196], [5.118, 10.276, 14.293], [2.428, 2.055, 10.502], [9.666, 1.792, 11.397], [7.491, 9.409, 8.555], [9.236, 10.458, 5.468], [0.541, 7.594, 7.985], [1.43, 7.939, 11.261], [6.641, 9.567, 5.439], [3.904, 3.24, 8.646], [10.012, 4.357, 9.016], [6.706, 9.829, 9.889], [6.643, 8.289, 7.754], [4.033, 7.226, 9.674], [7.511, 1.345, 13.391], [6.721, 9.028, 16.238], [7.672, 0.173, 7.546], [0.353, 6.701, 11.174], [0.144, 10.117, 7.753], [0.609, 8.67, 5.584], [5.844, 3.1, 6.883], [0.024, 8.908, 8.833], [0.727, 7.261, 6.385], [7.322, 1.73, 5.359], [9.399, 6.534, 11.869], [7.169, 10.403, 12.66], [2.848, 7.235, 10.789], [1.306, 0.767, 5.828], [0.179, 10.134, 6.122], [5.942, 9.411, 13.197], [0.671, 2.4, 7.801], [4.284, 6.732, 15.071], [3.73, 6.478, 6.651], [7.495, 7.1, 5.625], [4.668, 0.895, 10.009], [7.357, 3.101, 6.266], [7.435, 5.3, 19.216], [1.614, 6.421, 14.683], [7.397, 7.152, 23.213], [0.816, 3.872, 19.494], [10.151, 0.169, 17.979], [8.544, 1.902, 23.64], [4.99, 3.789, 18.011], [8.871, 3.653, 21.827], [10.494, 1.917, 19.918], [2.038, 8.613, 19.194], [3.294, 5.398, 23.638], [0.897, 3.649, 21.635], [0.858, 8.901, 23.593], [0.921, 10.424, 19.475], [8.982, 1.863, 18.356], [8.546, 8.9, 23.641], [6.415, 3.591, 19.464], [6.145, 3.654, 21.628], [3.904, 1.965, 18.035], [6.147, 7.173, 15.703], [3.669, 5.272, 18.426], [7.397, 3.652, 23.214], [3.3, 8.905, 23.637], [6.104, 8.903, 23.582], [4.736, 8.904, 22.107], [9.993, 8.819, 15.414], [9.988, 8.902, 22.118], [3.299, 1.902, 23.636], [10.126, 5.435, 20.037], [3.616, 3.652, 21.82], [6.85, 5.263, 15.481], [10.158, 8.869, 20.057], [5.0, 1.898, 19.876], [3.62, 7.152, 21.827], [5.123, 0.186, 17.901], [4.736, 1.904, 22.107], [7.4, 0.15, 23.214], [0.855, 1.903, 23.595], [9.988, 1.903, 22.119], [2.15, 3.65, 23.217], [6.411, 0.045, 19.483], [7.635, 1.888, 19.851], [8.869, 7.155, 21.822], [6.1, 5.403, 23.585], [2.15, 7.152, 23.218], [6.146, 7.15, 21.626], [0.899, 7.155, 21.634], [4.959, 5.449, 20.004], [3.62, 0.155, 21.82], [4.992, 7.03, 17.84], [7.644, 0.442, 17.734], [2.154, 0.151, 23.219], [2.661, 1.305, 13.142], [6.408, 7.069, 19.347], [3.098, 4.28, 15.247], [9.969, 3.694, 18.0], [2.491, 3.431, 18.425], [0.852, 5.406, 23.586], [7.48, 8.788, 19.268], [8.542, 5.405, 23.637], [4.733, 5.401, 22.109], [8.364, 4.91, 17.014], [6.104, 1.905, 23.581], [5.009, 8.927, 19.932], [2.099, 5.626, 19.604], [1.006, 7.78, 16.091], [4.309, 1.795, 16.075], [8.872, 0.152, 21.828], [0.898, 0.151, 21.638], [6.147, 0.151, 21.628], [0.68, 7.155, 19.546], [9.984, 5.405, 22.113], [8.844, 7.814, 12.572], [8.622, 8.945, 17.355], [4.069, 2.728, 14.184], [9.523, 9.521, 13.421], [7.74, 4.326, 13.808], [2.496, 9.029, 16.162], [2.576, 0.564, 18.566], [0.441, 2.647, 12.032], [7.492, 3.168, 17.572], [10.389, 7.312, 17.684], [0.712, 4.464, 13.869], [6.335, 2.366, 13.913], [9.339, 4.438, 15.348], [6.26, 0.597, 16.02], [8.284, 0.784, 14.689], [7.68, 6.885, 17.249], [2.545, 6.233, 16.979], [2.949, 9.697, 13.943], [3.721, 9.039, 18.045]]}, "structure_after_r2SCAN": {"cell_angstrom": [10.5, 10.5, 29.0], "elements": "O O O O Si O Si O O O O O Si O O Si Si Si O Si Si O O O Si O Si O O Si O O O Si O O O O O Si Si O O Si O O O O O Si Si O O O O O O Si Si O Si O O O Si Si O O Si O O Si O O Hf Hf O O O O O O O O O Hf Hf O Hf O Hf Hf Hf Hf O O Hf O Hf O O O O O O O O Hf Hf O Hf Hf Hf O O O Hf O O O O O O Hf O Hf O O O O O O Hf Hf O O O Hf O O O O Hf Hf O Lu Lu Lu Lu O O O O O Ca O O Lu O O O Ca Lu", "tags": "1011000011011110101110010000111011011111000100010111010000001110010100101121121211222112121112222122121112122222112222212112111112122121111222121111111111111111111", "positions_angstrom": [[4.332, 8.833, 9.33], [8.443, 6.073, 7.9], [2.704, 3.867, 12.517], [6.488, 8.064, 13.602], [9.724, 2.888, 8.382], [2.887, 0.908, 8.086], [4.263, 3.494, 7.054], [10.034, 6.24, 5.891], [0.998, 9.058, 10.078], [1.348, 8.729, 12.641], [4.219, 4.968, 6.387], [8.312, 6.253, 10.482], [3.478, 1.797, 9.316], [5.423, 6.506, 10.162], [9.384, 5.249, 12.61], [7.697, 0.242, 5.912], [2.074, 2.506, 11.964], [8.454, 5.959, 6.267], [4.913, 9.4, 11.782], [3.089, 6.053, 15.16], [6.587, 5.523, 10.684], [3.634, 6.554, 8.249], [2.22, 6.694, 6.085], [9.955, 0.372, 11.734], [1.938, 1.7, 7.0], [7.77, 4.581, 5.677], [6.352, 8.117, 6.171], [4.83, 7.526, 6.027], [7.167, 4.468, 9.529], [5.126, 9.9, 10.247], [8.378, 2.417, 12.217], [3.028, 2.708, 6.298], [8.917, 8.823, 9.094], [8.609, 5.202, 9.199], [8.655, 2.882, 7.194], [9.362, 2.046, 9.736], [6.46, 5.001, 12.142], [5.151, 10.304, 14.163], [2.374, 2.086, 10.433], [9.696, 1.864, 11.333], [7.491, 9.409, 8.555], [9.236, 10.458, 5.468], [0.541, 7.594, 7.985], [1.448, 7.973, 11.229], [6.641, 9.567, 5.439], [3.904, 3.24, 8.646], [10.012, 4.357, 9.016], [6.685, 9.848, 9.861], [6.643, 8.289, 7.754], [4.042, 7.264, 9.651], [7.533, 1.413, 13.216], [6.835, 9.142, 16.012], [7.672, 0.173, 7.546], [0.376, 6.733, 11.085], [0.144, 10.117, 7.753], [0.609, 8.67, 5.584], [5.844, 3.1, 6.883], [0.024, 8.908, 8.833], [0.727, 7.261, 6.385], [7.322, 1.73, 5.359], [9.414, 6.593, 11.768], [7.133, 10.506, 12.473], [2.876, 7.28, 10.78], [1.306, 0.767, 5.828], [0.179, 10.134, 6.122], [5.97, 9.461, 13.058], [0.671, 2.4, 7.801], [4.332, 6.981, 14.786], [3.73, 6.478, 6.651], [7.495, 7.1, 5.625], [4.657, 0.931, 10.005], [7.357, 3.101, 6.266], [7.49, 5.381, 18.995], [1.672, 6.504, 14.428], [7.444, 7.257, 22.918], [0.879, 3.982, 19.223], [10.213, 0.301, 17.688], [8.592, 2.008, 23.346], [5.038, 3.875, 17.732], [8.918, 3.759, 21.533], [10.545, 2.018, 19.638], [2.07, 8.717, 18.894], [3.342, 5.504, 23.344], [0.944, 3.755, 21.34], [0.905, 9.007, 23.299], [0.962, 10.53, 19.193], [9.034, 1.98, 18.106], [8.593, 9.006, 23.346], [6.455, 3.682, 19.19], [6.193, 3.76, 21.334], [3.926, 2.068, 17.778], [6.196, 7.301, 15.538], [3.719, 5.367, 18.119], [7.444, 3.758, 22.92], [3.348, 9.011, 23.342], [6.152, 9.009, 23.287], [4.784, 9.01, 21.813], [9.99, 8.887, 15.26], [10.036, 9.008, 21.824], [3.347, 2.008, 23.342], [10.179, 5.539, 19.747], [3.663, 3.758, 21.525], [6.915, 5.407, 15.345], [10.194, 8.967, 19.741], [5.036, 2.003, 19.6], [3.668, 7.258, 21.533], [5.164, 0.291, 17.636], [4.783, 2.01, 21.813], [7.447, 0.256, 22.919], [0.903, 2.009, 23.301], [10.035, 2.009, 21.825], [2.197, 3.756, 22.923], [6.452, 0.153, 19.224], [7.686, 2.001, 19.601], [8.916, 7.261, 21.528], [6.147, 5.509, 23.29], [2.197, 7.258, 22.924], [6.194, 7.256, 21.332], [0.946, 7.261, 21.339], [4.994, 5.572, 19.694], [3.667, 0.26, 21.526], [5.056, 7.158, 17.529], [7.693, 0.558, 17.508], [2.202, 0.257, 22.925], [2.664, 1.44, 13.054], [6.467, 7.18, 19.066], [3.303, 4.477, 15.094], [10.024, 3.806, 17.758], [2.531, 3.544, 18.124], [0.899, 5.512, 23.291], [7.517, 8.916, 19.065], [8.59, 5.51, 23.343], [4.781, 5.507, 21.815], [8.443, 5.061, 16.88], [6.151, 2.011, 23.286], [5.039, 9.022, 19.641], [2.156, 5.723, 19.302], [1.044, 7.858, 15.844], [4.314, 1.883, 15.827], [8.92, 0.258, 21.534], [0.946, 0.257, 21.344], [6.195, 0.257, 21.333], [0.74, 7.25, 19.265], [10.031, 5.511, 21.819], [8.883, 7.906, 12.412], [8.698, 9.058, 17.17], [4.137, 2.884, 14.0], [9.526, 9.598, 13.321], [7.774, 4.367, 13.736], [2.48, 9.159, 15.924], [2.619, 0.66, 18.306], [0.433, 2.766, 11.957], [7.552, 3.288, 17.324], [10.429, 7.307, 17.409], [0.719, 4.558, 13.755], [6.382, 2.424, 13.804], [9.399, 4.536, 15.201], [6.303, 0.711, 15.812], [8.352, 0.848, 14.482], [7.708, 7.025, 17.131], [2.618, 6.428, 16.714], [2.983, 9.828, 13.788], [3.758, 9.138, 17.768]]}, "run_times": ["melt and quench of 2 cells with the learned potential PET-MAD, 64 runs (163 atoms): 2,431 to 6,362 s each on 4 vCPUs (AMD EPYC, Intel Xeon).", "r²SCAN relaxation, 128 runs (163 atoms): 152 to 1,458 s each on 16 vCPUs (AMD EPYC, Intel Xeon).", "HSE06 single point, 4 runs (163 atoms): 861 to 1,273 s each on 16 vCPUs (AMD EPYC, Intel Xeon)."]}